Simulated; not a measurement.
{"formula": "C12H7Cl2NO6", "space_group": "Pc", "property": "electric field gradients and quadrupole couplings", "method": {"name": "r²SCAN+rVV10", "program": "dft", "known_error": "In our tests on 74 crystals, 83 quadrupole couplings of various elements lay typically 10% from the measured ones, and within 25% four times in five, though small ones can be far off."}, "notes": ["The gradients are for atoms at rest. Vzz is the tensor's principal value of largest size. A coupling is the size of eQVzz/h, for the isotope's tabulated quadrupole moment Q (Stone, IAEA, INDC(NDS)-0833, 2021). A site's number counts its element's sites in the structure's order.", "Our tests had no ²H, and no ¹⁴N in a molecule. Where water or a CH₃, NH₃ or NH₄ group turns, a measured coupling is an average, and can be far smaller."], "caution": "Some of these results are doubtful; see the notes after them.", "structure": {"cell": {"a": 9.436, "b": 6.023, "c": 11.515, "beta": 111.97}, "sites": [["C", "2a", 0, 0.012, 0], ["C", "2a", 0.0347, 0.2098, 0.9372], ["C", "2a", 0.085, 0.4163, 0.3213], ["C", "2a", 0.1502, 0.3572, 1.0037], ["C", "2a", 0.1756, 0.4538, 0.4452], ["C", "2a", 0.434, 0.1219, 0.893], ["C", "2a", 0.436, 0.324, 0.8169], ["C", "2a", 0.5528, 0.0729, 1.0001], ["C", "2a", 0.5683, 0.4593, 0.8559], ["C", "2a", 0.6889, 0.2097, 0.0409], ["C", "2a", 0.6919, 0.4194, 0.9655], ["C", "2a", 0.9492, 0.2525, 0.8121], ["H", "2a", 0.0941, 0.2723, 0.2684], ["H", "2a", 0.2195, 0.3265, 0.1012], ["H", "2a", 0.2448, 0.0695, 0.7649], ["H", "2a", 0.2634, 0.3359, 0.4956], ["H", "2a", 0.8538, 0.2338, 0.4623], ["H", "2a", 0.8609, 0.1422, 0.753], ["H", "2a", 0.9108, 0.4672, 0.6643], ["O", "2a", 0.0737, 0.0367, 0.6087], ["O", "2a", 0.3087, -0.0022, 0.3463], ["O", "2a", 0.3178, 0.3574, 0.7248], ["O", "2a", 0.8033, 0.1663, 0.1323], ["O", "2a", 0.8102, 0.4606, 0.5116], ["O", "2a", 0.8808, 0.097, 0.4241], ["N", "2a", 0.9765, 0.4367, 0.7591], ["Cl", "2a", 0.5499, 0.1556, 0.589], ["Cl", "2a", 0.5652, 0.3118, 0.2653]], "relaxed_in": "r²SCAN+rVV10", "starting_structure": "a measured one from the Crystallography Open Database"}, "values": {"sites": {"C1": {"Vzz_1e21_V_per_m2": 3.35, "asymmetry": 0.71}, "C2": {"Vzz_1e21_V_per_m2": 2.33, "asymmetry": 0.42}, "C3": {"Vzz_1e21_V_per_m2": -3.59, "asymmetry": 0.91}, "C4": {"Vzz_1e21_V_per_m2": 4.77, "asymmetry": 0.13}, "C5": {"Vzz_1e21_V_per_m2": 3.3, "asymmetry": 0.24}, "C6": {"Vzz_1e21_V_per_m2": -3.29, "asymmetry": 0.4}, "C7": {"Vzz_1e21_V_per_m2": 3.48, "asymmetry": 0.34}, "C8": {"Vzz_1e21_V_per_m2": 3.59, "asymmetry": 0.23}, "C9": {"Vzz_1e21_V_per_m2": 3.77, "asymmetry": 0.06}, "C10": {"Vzz_1e21_V_per_m2": 4.04, "asymmetry": 0.07}, "C11": {"Vzz_1e21_V_per_m2": 2.93, "asymmetry": 0.72}, "C12": {"Vzz_1e21_V_per_m2": -3.71, "asymmetry": 0.93}, "H1": {"Vzz_1e21_V_per_m2": 2.77, "asymmetry": 0.07, "isotope": "2H", "quadrupole_coupling_size_MHz": 0.191, "highest_NQR_line_MHz": 0.147}, "H2": {"Vzz_1e21_V_per_m2": 2.77, "asymmetry": 0.02, "isotope": "2H", "quadrupole_coupling_size_MHz": 0.191, "highest_NQR_line_MHz": 0.144}, "H3": {"Vzz_1e21_V_per_m2": 3.09, "asymmetry": 0.11, "isotope": "2H", "quadrupole_coupling_size_MHz": 0.213, "highest_NQR_line_MHz": 0.166}, "H4": {"Vzz_1e21_V_per_m2": 2.83, "asymmetry": 0.05, "isotope": "2H", "quadrupole_coupling_size_MHz": 0.196, "highest_NQR_line_MHz": 0.149}, "H5": {"Vzz_1e21_V_per_m2": 2.38, "asymmetry": 0.11, "isotope": "2H", "quadrupole_coupling_size_MHz": 0.165, "highest_NQR_line_MHz": 0.128}, "H6": {"Vzz_1e21_V_per_m2": 2.61, "asymmetry": 0.07, "isotope": "2H", "quadrupole_coupling_size_MHz": 0.181, "highest_NQR_line_MHz": 0.139}, "H7": {"Vzz_1e21_V_per_m2": 2.08, "asymmetry": 0.17, "isotope": "2H", "quadrupole_coupling_size_MHz": 0.144, "highest_NQR_line_MHz": 0.114}, "O1": {"Vzz_1e21_V_per_m2": -14.6, "asymmetry": 0.16, "isotope": "17O", "quadrupole_coupling_size_MHz": 9.02, "highest_NQR_line_MHz": 2.69}, "O2": {"Vzz_1e21_V_per_m2": 13.4, "asymmetry": 0.46, "isotope": "17O", "quadrupole_coupling_size_MHz": 8.29, "highest_NQR_line_MHz": 2.39}, "O3": {"Vzz_1e21_V_per_m2": -15.8, "asymmetry": 0.02, "isotope": "17O", "quadrupole_coupling_size_MHz": 9.8, "highest_NQR_line_MHz": 2.94}, "O4": {"Vzz_1e21_V_per_m2": -17.4, "asymmetry": 0.25, "isotope": "17O", "quadrupole_coupling_size_MHz": 10.8, "highest_NQR_line_MHz": 3.2}, "O5": {"Vzz_1e21_V_per_m2": -12.2, "asymmetry": 0.81, "isotope": "17O", "quadrupole_coupling_size_MHz": 7.58, "highest_NQR_line_MHz": 2.07}, "O6": {"Vzz_1e21_V_per_m2": 12.8, "asymmetry": 0.06, "isotope": "17O", "quadrupole_coupling_size_MHz": 7.91, "highest_NQR_line_MHz": 2.37}, "N": {"Vzz_1e21_V_per_m2": 2.05, "asymmetry": 0.88, "isotope": "14N", "quadrupole_coupling_size_MHz": 1.01, "highest_NQR_line_MHz": 0.982}, "Cl1": {"Vzz_1e21_V_per_m2": 36.0, "asymmetry": 0.11, "Vzz_axis": "towards a neighbouring C", "isotope": "35Cl", "quadrupole_coupling_size_MHz": 71.2, "highest_NQR_line_MHz": 35.7}, "Cl2": {"Vzz_1e21_V_per_m2": 35.7, "asymmetry": 0.14, "Vzz_axis": "towards a neighbouring C", "isotope": "35Cl", "quadrupole_coupling_size_MHz": 70.6, "highest_NQR_line_MHz": 35.4}}}, "ground_state": {"method": "r²SCAN+rVV10", "program": "dft", "energy_above_hull_meV_per_atom": 274, "magnetic_order": "none"}, "notes_on_the_results": {"notes": ["By Löwdin's projections, Cl1's p orbital along the axis of Vzz holds 1.26 electrons, and the two across it 1.93 each on average; Cl2's p orbital along the axis of Vzz holds 1.27 electrons, and the two across it 1.94 each on average. These counts move charge from anions to cations, so they compare only between sites with like neighbours, and to about 0.03 electron. In our tests such counts followed large changes of a gradient, but not always those of about 10%.", "Where the asymmetry is near 1, Vzz's sign and axis say little.", "The remaining notes are on the crystal's structure and ground state.", "The crystal's relaxation moved far from the starting structure.", "Its volume ends 8% smaller and its cell's a ends 12% shorter than in the measured structure from which it began. The calculation leaves out thermal and zero-point expansion.", "In our tests on crystals of molecules, so narrow a gap in r²SCAN+rVV10 was typically 25 to 40% narrower than HSE06's, which may itself be too narrow."]}, "run_times": {"this_property": ["r²SCAN+rVV10 single point with electric field gradients (56 atoms, 72 k-points): 39 s on 16 vCPUs (Intel Xeon).", "r²SCAN+rVV10 single point (56 atoms, 72 k-points): 29 s on 16 vCPUs (AMD EPYC).", "Together these used 18 vCPU-minutes."]}}